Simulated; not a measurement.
{"formula": "Sc4RuPd3", "space_group": "P4/mmm", "property": "Bader charges", "method": {"name": "r²SCAN, with Bader's analysis of the density", "program": "our DFT code", "known_error": "In our tests on over 100 crystals, our DFT code's and VASP's mean charges of an element differed by 0.01 e in the median, and by about 0.3 e at most, in perchlorates, where our DFT code's match a calculation with all the electrons."}, "notes": ["Sites are numbered by element in the order of the structure's list, and are given only where an element's atoms differ by 0.05 e or more.", "A Bader charge is not an oxidation state: in a salt it's usually smaller, and in an alloy it also counts how the atoms share the space.", "Our own script averages the atoms' charges, and gives any maximum of the density on a bond between two like atoms of a non-metal or metalloid to those atoms.", "Electrons between the atoms, as in an electride, count as an atom's unless the density has a maximum there."], "structure": {"cell": {"a": 3.256, "c": 13.159}, "sites": [["Sc", "2g", 0, 0, 0.1164], ["Sc", "2g", 0, 0, 0.3732], ["Ru", "1c", 0.5, 0.5, 0], ["Pd", "1d", 0.5, 0.5, 0.5], ["Pd", "2h", 0.5, 0.5, 0.2484]], "relaxed_in": "r²SCAN", "starting_structure": "a calculated one from the Alexandria database"}, "values": {"mean_charges_e": {"Sc": 1.56, "Ru": -1.72, "Pd": -1.51}, "charges_of_unlike_sites_e": {"Sc1": 1.53, "Sc2": 1.6, "Pd1": -1.57, "Pd2": -1.49}, "mean_basin_volumes_Å3": {"Sc": 10.6, "Ru": 24.0, "Pd": 24.3}}, "ground_state": {"method": "r²SCAN", "program": "our DFT code", "energy_above_hull_meV_per_atom": 6, "magnetic_order": "none"}, "run_times": {"this_property": ["Our DFT code, r²SCAN single point with Bader charges (8 atoms, 676 k-points): 21 s on 4 vCPUs (AMD EPYC)."]}}